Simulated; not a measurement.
{"formula": "C12H16N4NiO4S", "space_group": "C2/c", "property": "effective masses", "method": {"name": "r²SCAN+rVV10 without spin–orbit coupling or phonons, as the bare bands' conductivity masses, averaged over each edge's carriers at 300 K", "program": "The DFT code and BoltzTraP2 26.3.1"}, "notes": ["A carrier's mass is the harmonic mean over directions.", "The distance to the next band is the least at one k-point, among the states within 0.1 eV of the edge.", "A density-of-states mass is that of one band with both spins which would hold as many carriers.", "The moments are held in their order, which a real crystal may have lost at 300 K. Another order, even of nearly the same energy, can halve or double a heavy mass.", "The remaining notes are on the crystal's structure and ground state.", "Without a U, the gap in r²SCAN+rVV10 of a compound with moments on an open d shell can be several times too narrow.", "r²SCAN+rVV10 can choose the wrong magnetic order, or give one to a crystal that really has none."], "caution": "Some of these results are doubtful; see the notes after them.", "structure": {"cell": {"a": 24.624, "b": 6.065, "c": 10.43, "beta": 114.48}, "sites": [["N", "8f", 0.0642, 0.2459, 0.0106], ["N", "8f", 0.0745, 0.0987, 0.6772], ["H", "8f", 0.0584, 0.3401, 0.925], ["H", "8f", 0.0613, 0.347, 0.0866], ["H", "8f", 0.0719, 0.2596, 0.7026], ["H", "8f", 0.0752, 0.0047, 0.7592], ["H", "8f", 0.1587, 0.3144, 0.9464], ["H", "8f", 0.1752, 0.3441, 0.7412], ["H", "8f", 0.2449, 0.0591, 0.0066], ["H", "8f", 0.2537, 0.2685, 0.6572], ["Ni", "4a", 0, 0, 0], ["C", "8f", 0.1193, 0.1279, 0.0592], ["C", "8f", 0.1244, 0.056, 0.6444], ["C", "8f", 0.1634, 0.1711, 0.0125], ["C", "8f", 0.1725, 0.1978, 0.6791], ["C", "8f", 0.2115, 0.0277, 0.0467], ["C", "8f", 0.2163, 0.1565, 0.63], ["O", "8f", 0.0309, 0.1867, 0.3762], ["O", "8f", 0.0457, 0.4661, 0.2317], ["S", "4e", 0, 0.3275, 0.25]], "relaxed_in": "r²SCAN+rVV10", "starting_structure": "a measured one from the Crystallography Open Database"}, "values": {"electron_mass_mₑ": 11, "electron_masses_by_direction_mₑ": {"at 11° from c": 6.8, "at 11° from the normal to the bc plane": 12, "along b": 26}, "electron_density_of_states_mass_mₑ": 4.0, "effective_density_of_conduction_states_at_300_K_per_cm3": 2e+20, "conduction_bottom_at": "Γ", "distance_to_the_next_conduction_band_of_its_spin_eV": 0.0, "distance_to_the_conduction_bottom_of_the_other_spin_eV": 0.7, "hole_mass_mₑ": 9.2, "hole_masses_by_direction_mₑ": {"at 24° from [101]": 4.5, "at 23° from [10−1]": 12, "along b": 44}, "hole_density_of_states_mass_mₑ": 5.3, "effective_density_of_valence_states_at_300_K_per_cm3": 3.1e+20, "valence_top_at": "Γ", "distance_to_the_next_valence_band_of_its_spin_eV": 0.0, "distance_to_the_valence_top_of_the_other_spin_eV": 0.33}, "ground_state": {"method": "r²SCAN+rVV10", "program": "dft", "energy_above_hull_meV_per_atom": 155, "magnetic_order": "ferromagnetic", "kind_of_order_is_decided_in_this_method": false}, "notes_on_the_results": {"notes": ["The remaining notes are on the crystal's structure and ground state.", "The magnetic order is undecided, since the lowest states are too close to rank with confidence.", "The gap depends on the order: in r²SCAN+rVV10 and on the same k-points, another state, with opposed spins and no net moment, has a gap that is 0.12 eV wider."], "on_the_method": {"known_error": "We have no test on magnets or on bands as narrow as its electrons' and holes', whose masses depend strongly on the functional, and whose real carriers often hop as small polarons."}}, "run_times": {"this_property": ["r²SCAN+rVV10 single point with band energies, 5 runs (76 atoms, 60 k-points, spin-polarised): from 42 s (bands at 28 k-points) to 3.5 min (bands at 320 k-points) on 16 vCPUs (AMD EPYC), summing to 11 min.", "BoltzTraP2, band interpolation and Boltzmann transport (76 atoms, 10 bands, 261 irreducible k-points): 3 s on 4 vCPUs (AMD EPYC).", "Together these used 3.0 vCPU-hours."]}}